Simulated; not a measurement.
{"formula": "SrCaB5O9Cl·H2O", "space_group": "P1", "property": "Raman spectrum", "method": {"name": "harmonic modes at Γ, from force constants, Born charges and Raman tensors by perturbation theory in r²SCAN, with Placzek's formula for a powder's areas at 532 nm and 300 K, off resonance", "program": "The DFT code, with our own scripts for the modes, their symmetries and their areas", "known_error": "In our tests on 40 insulators, half of 110 measured Raman lines were met within 1.4%, and nine in ten within 7%; the line of largest area was the one that is measured strongest in 8 of 10 crystals (whose spectra we took from memory), and no efficiency was set against a measured one."}, "notes": ["Strongest means of largest area. Widths aren't calculated, and a narrow line may stand taller.", "Only a few kinds of bond are examined in naming a mode's motion, so it may also stretch others.", "Stability away from Γ wasn't calculated.", "The remaining notes are on the crystal's structure and ground state.", "The gap in r²SCAN is typically 20 to 30% too narrow, by our tests."], "caution": "Some of these results are doubtful; see the notes after them.", "structure": {"cell": {"a": 6.384, "b": 6.463, "c": 6.602, "alpha": 76.87, "beta": 61.28, "gamma": 60.75}, "sites": [["Sr", "1a", -0.0085, 0.0192, -0.0017], ["Ca", "1a", 0.6705, 0.5347, 0.4598], ["H", "1a", 0.1168, 0.4171, 1.0094], ["H", "1a", 0.8805, 0.5882, -0.0495], ["B", "1a", 0.1889, 0.4231, 0.4506], ["B", "1a", 0.3235, 0.0135, 0.3416], ["B", "1a", 0.5355, 0.9667, 0.89], ["B", "1a", 0.569, 0.0933, 0.4929], ["B", "1a", 0.9751, 0.8628, 0.5511], ["O", "1a", 0.1272, 0.2626, 0.4169], ["O", "1a", 0.2232, 0.853, 0.5085], ["O", "1a", 0.3546, 0.9812, 0.1133], ["O", "1a", 0.4194, 0.3521, 0.4667], ["O", "1a", 0.4331, 0.0264, 0.7319], ["O", "1a", 0.5803, 0.9601, 0.3308], ["O", "1a", 0.8051, 0.8834, 0.8151], ["O", "1a", 0.829, 0.062, 0.4409], ["O", "1a", 0.9358, 0.4496, 0.0447], ["O", "1a", 0.9959, 0.6497, 0.4811], ["Cl", "1a", 0.4663, 0.4813, 0.9254]], "relaxed_in": "r²SCAN", "starting_structure": "a measured one from the Crystallography Open Database"}, "values": {"lines_allowed_by_symmetry": 57, "strongest_line_cm-1": 3490, "strongest_line_percent_of_area": 20, "strongest_line_efficiency_1e-9_per_cm_per_sr": 21, "total_efficiency_1e-9_per_cm_per_sr": 110, "lines": [{"frequency_cm-1": 47, "symmetry": "A", "area_percent_of_strongest": null, "kinetic_energy_and_motion": "Sr 63%, Cl 16%, O 15%"}, {"frequency_cm-1": 69, "symmetry": "A", "area_percent_of_strongest": 36, "kinetic_energy_and_motion": "Cl 46%, O 39%"}, {"frequency_cm-1": 115, "symmetry": "A", "area_percent_of_strongest": 5, "kinetic_energy_and_motion": "Cl 49%, O 31%"}, {"frequency_cm-1": 122, "symmetry": "A", "area_percent_of_strongest": 3, "kinetic_energy_and_motion": "O 33%, Sr 32%, Cl 16%"}, {"frequency_cm-1": 124, "symmetry": "A", "area_percent_of_strongest": 3, "kinetic_energy_and_motion": "Sr 42%, O 21%, Cl 19%"}, {"frequency_cm-1": 145, "symmetry": "A", "area_percent_of_strongest": 4, "kinetic_energy_and_motion": "O 35%, Cl 30%, Sr 17%"}, {"frequency_cm-1": 152, "symmetry": "A", "area_percent_of_strongest": 3, "kinetic_energy_and_motion": "Ca 52%, O 24%, Sr 15%"}, {"frequency_cm-1": 161, "symmetry": "A", "area_percent_of_strongest": 4, "kinetic_energy_and_motion": "O 40%, Ca 30%"}, {"frequency_cm-1": 168, "symmetry": "A", "area_percent_of_strongest": 6, "kinetic_energy_and_motion": "O 61%, Ca 17%"}, {"frequency_cm-1": 184, "symmetry": "A", "area_percent_of_strongest": 10, "kinetic_energy_and_motion": "O 85%"}, {"frequency_cm-1": 204, "symmetry": "A", "area_percent_of_strongest": 7, "kinetic_energy_and_motion": "Ca 42%, O 38%"}, {"frequency_cm-1": 214, "symmetry": "A", "area_percent_of_strongest": 11, "kinetic_energy_and_motion": "O 61%, Cl 19%; shifts H₂O groups"}, {"frequency_cm-1": 222, "symmetry": "A", "area_percent_of_strongest": 6, "kinetic_energy_and_motion": "Cl 44%, O 30%, Ca 20%"}, {"frequency_cm-1": 241, "symmetry": "A", "area_percent_of_strongest": 5, "kinetic_energy_and_motion": "O 83%; shifts H₂O groups"}, {"frequency_cm-1": 252, "symmetry": "A", "area_percent_of_strongest": 3, "kinetic_energy_and_motion": "O 82%"}, {"frequency_cm-1": 287, "symmetry": "A", "area_percent_of_strongest": 3, "kinetic_energy_and_motion": "O 54%, Ca 38%"}, {"frequency_cm-1": 334, "symmetry": "A", "area_percent_of_strongest": 14, "kinetic_energy_and_motion": "O 87%"}, {"frequency_cm-1": 337, "symmetry": "A", "area_percent_of_strongest": 6, "kinetic_energy_and_motion": "O 91%"}, {"frequency_cm-1": 357, "symmetry": "A", "area_percent_of_strongest": 7, "kinetic_energy_and_motion": "O 89%"}, {"frequency_cm-1": 373, "symmetry": "A", "area_percent_of_strongest": 3, "kinetic_energy_and_motion": "O 85%"}, {"frequency_cm-1": 427, "symmetry": "A", "area_percent_of_strongest": 4, "kinetic_energy_and_motion": "O 84%, B 15%"}, {"frequency_cm-1": 446, "symmetry": "A", "area_percent_of_strongest": 2, "kinetic_energy_and_motion": "O 84%, B 16%"}, {"frequency_cm-1": 460, "symmetry": "A", "area_percent_of_strongest": 14, "kinetic_energy_and_motion": "O 90%"}, {"frequency_cm-1": 484, "symmetry": "A", "area_percent_of_strongest": 7, "kinetic_energy_and_motion": "O 81%, B 19%"}, {"frequency_cm-1": 525, "symmetry": "A", "area_percent_of_strongest": 5, "kinetic_energy_and_motion": "O 73%, B 17%"}, {"frequency_cm-1": 543, "symmetry": "A", "area_percent_of_strongest": 22, "kinetic_energy_and_motion": "H 71%, O 24%; turns H₂O groups"}, {"frequency_cm-1": 571, "symmetry": "A", "area_percent_of_strongest": 6, "kinetic_energy_and_motion": "O 72%, B 24%"}, {"frequency_cm-1": 603, "symmetry": "A", "area_percent_of_strongest": 5, "kinetic_energy_and_motion": "O 75%, B 24%"}, {"frequency_cm-1": 617, "symmetry": "A", "area_percent_of_strongest": 4, "kinetic_energy_and_motion": "O 55%, B 38%"}, {"frequency_cm-1": 638, "symmetry": "A", "area_percent_of_strongest": 6, "kinetic_energy_and_motion": "O 63%, B 34%"}, {"frequency_cm-1": 651, "symmetry": "A", "area_percent_of_strongest": 2, "kinetic_energy_and_motion": "O 73%, B 24%"}, {"frequency_cm-1": 665, "symmetry": "A", "area_percent_of_strongest": 7, "kinetic_energy_and_motion": "B 51%, O 39%"}, {"frequency_cm-1": 681, "symmetry": "A", "area_percent_of_strongest": 4, "kinetic_energy_and_motion": "B 60%, O 36%"}, {"frequency_cm-1": 708, "symmetry": "A", "area_percent_of_strongest": 13, "kinetic_energy_and_motion": "H 68%, O 18%; turns H₂O groups"}, {"frequency_cm-1": 727, "symmetry": "A", "area_percent_of_strongest": 2, "kinetic_energy_and_motion": "O 77%"}, {"frequency_cm-1": 750, "symmetry": "A", "area_percent_of_strongest": 18, "kinetic_energy_and_motion": "O 63%, B 26%"}, {"frequency_cm-1": 781, "symmetry": "A", "area_percent_of_strongest": 12, "kinetic_energy_and_motion": "H 51%, O 36%"}, {"frequency_cm-1": 814, "symmetry": "A", "area_percent_of_strongest": 2, "kinetic_energy_and_motion": "O 52%, B 30%, H 17%"}, {"frequency_cm-1": 819, "symmetry": "A", "area_percent_of_strongest": "<1", "kinetic_energy_and_motion": "O 65%, B 31%"}, {"frequency_cm-1": 849, "symmetry": "A", "area_percent_of_strongest": 1, "kinetic_energy_and_motion": "O 56%, B 42%; stretches B–O"}, {"frequency_cm-1": 865, "symmetry": "A", "area_percent_of_strongest": 3, "kinetic_energy_and_motion": "O 55%, B 42%; stretches B–O"}, {"frequency_cm-1": 907, "symmetry": "A", "area_percent_of_strongest": 1, "kinetic_energy_and_motion": "B 62%, O 38%; stretches B–O"}, {"frequency_cm-1": 917, "symmetry": "A", "area_percent_of_strongest": 3, "kinetic_energy_and_motion": "B 53%, O 46%; stretches B–O"}, {"frequency_cm-1": 938, "symmetry": "A", "area_percent_of_strongest": 1, "kinetic_energy_and_motion": "B 58%, O 42%; stretches B–O"}, {"frequency_cm-1": 976, "symmetry": "A", "area_percent_of_strongest": "<1", "kinetic_energy_and_motion": "B 60%, O 40%; stretches B–O"}, {"frequency_cm-1": 1004, "symmetry": "A", "area_percent_of_strongest": 2, "kinetic_energy_and_motion": "B 56%, O 44%; stretches B–O"}, {"frequency_cm-1": 1099, "symmetry": "A", "area_percent_of_strongest": 2, "kinetic_energy_and_motion": "B 63%, O 36%; stretches B–O"}, {"frequency_cm-1": 1111, "symmetry": "A", "area_percent_of_strongest": 3, "kinetic_energy_and_motion": "O 59%, B 41%; stretches B–O"}, {"frequency_cm-1": 1140, "symmetry": "A", "area_percent_of_strongest": 7, "kinetic_energy_and_motion": "O 51%, B 49%; stretches B–O"}, {"frequency_cm-1": 1163, "symmetry": "A", "area_percent_of_strongest": 5, "kinetic_energy_and_motion": "B 68%, O 32%; stretches B–O"}, {"frequency_cm-1": 1318, "symmetry": "A", "area_percent_of_strongest": "<1", "kinetic_energy_and_motion": "B 73%, O 27%; stretches B–O"}, {"frequency_cm-1": 1352, "symmetry": "A", "area_percent_of_strongest": "<1", "kinetic_energy_and_motion": "B 75%, O 25%; stretches B–O"}, {"frequency_cm-1": 1412, "symmetry": "A", "area_percent_of_strongest": "<1", "kinetic_energy_and_motion": "B 67%, O 32%; stretches B–O"}, {"frequency_cm-1": 1442, "symmetry": "A", "area_percent_of_strongest": "<1", "kinetic_energy_and_motion": "B 71%, O 28%; stretches B–O"}, {"frequency_cm-1": 1645, "symmetry": "A", "area_percent_of_strongest": 3, "kinetic_energy_and_motion": "H 91%; bends H₂O groups"}, {"frequency_cm-1": 3437, "symmetry": "A", "area_percent_of_strongest": 91, "kinetic_energy_and_motion": "H 95%; stretches O–H"}, {"frequency_cm-1": 3490, "symmetry": "A", "area_percent_of_strongest": 100, "kinetic_energy_and_motion": "H 94%; stretches O–H"}], "optical_modes_by_where_symmetry_allows_them": {"Raman and infrared": "57A"}, "mean_electronic_permittivity": 2.76}, "ground_state": {"method": "r²SCAN", "program": "dft", "energy_above_hull_meV_per_atom": 0, "magnetic_order": "none"}, "notes_on_the_results": {"notes": ["Its lines under 50 cm⁻¹ aren't counted among the strongest, in the shares or in the efficiencies. They lie close to the laser's own line, and their areas go nearly as the inverse square of an unsure frequency. As calculated, and in percent of the strongest line above 50 cm⁻¹, the area is 48 at 47 cm⁻¹.", "The line at 3437 cm⁻¹ is 91% as strong as the strongest, so a small error could make them change places.", "In the vibration at 3490 cm⁻¹, with the largest move of an atom taken as 0.1 Å, the first-order changes of length include −0.02 to +0.11 Å for O–H (0.98 Å long).", "For the three strongest lines above 50 cm⁻¹, the sites with at least 15% of the kinetic energy are: H1 (92%) in the A line at 3490 cm⁻¹; H2 (92%) in the A line at 3437 cm⁻¹; Cl (46%) in the A line at 69 cm⁻¹. An element's sites are numbered in the structure's order.", "Polar modes are given at their transverse frequencies, with only the Raman area that is scattered within about 15 cm⁻¹ of those. Their longitudinal and oblique waves scatter at other frequencies, up to 3503 cm⁻¹, and are left out of the lines, the total and the shares."]}, "run_times": {"this_property": ["r²SCAN DFPT Γ-point phonons, permittivity and Born charges with their ground state (20 atoms, 4×4×4 k-mesh, further k-points of its own for the field's response): 64 s on 16 vCPUs (Intel Xeon).", "r²SCAN DFPT Raman tensors and χ⁽²⁾ with their ground state (20 atoms, 3×3×3 k-mesh, further k-points of its own for the field's response): 43 s on 16 vCPUs (AMD EPYC).", "Together these used 29 vCPU-minutes."]}}